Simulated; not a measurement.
{"formula": "Y(SeO3)F", "space_group": "P2_1/m", "property": "surface energy and band edges", "of": {"face": "(0 0 1)", "termination": "O, with Se at 1.10 Å beneath it as cut"}, "method": {"name": "r²SCAN on a slab, with HSE06 for the band edges that are marked so", "program": "dft", "known_error": "In our tests on ten faces, ionisation energies were on average 0.4 eV off in HSE06 and 0.8 in r²SCAN, and up to 1.1 and 1.7 too low (MgO), and seven faces' affinities 0.3 and 0.4 eV off on average, and up to 0.9 and 1.2; the surface energy is untested."}, "notes": ["The band edges are the crystal's own, and leave out the face's states in the gap.", "The cut isn't flat, but goes round some atoms.", "The cut breaks 6.5 Y–O (2.27 Å) bonds per nm², for the two new faces together.", "The slab is bare and stoichiometric. A learned potential (PET-OMat) chose its cut and starting positions, from which r²SCAN relaxed it, with its middle held. A reconstruction may have been missed.", "The remaining notes are on the crystal's structure and ground state.", "A real form can lie above another if it is made at high pressure or temperature. DFT can also misrank two forms, as r²SCAN puts rutile above anatase, and hcp Co above bcc.", "The gap in r²SCAN is typically 20 to 30% too narrow, by our tests."], "caution": "Some of these results are doubtful; see the notes after them.", "structure": {"cell": {"a": 4.387, "b": 7.013, "c": 6.562, "beta": 95.62}, "sites": [["Y", "2e", 0.0397, 0.25, 0.1326], ["Se", "2e", 0.8175, 0.25, 0.6486], ["O", "2e", 0.0777, 0.25, 0.4796], ["O", "4f", 0.0564, 0.574, 0.1806], ["F", "2e", 0.5392, 0.25, 0.1412]], "relaxed_in": "r²SCAN", "starting_structure": "a calculated one from the Materials Project", "slab": {"atoms": 36, "thickness_A": 19.6, "surface_cell": {"a": 4.39, "b": 7.01, "gamma": 90.0}}}, "values": {"surface_energy_J_per_m2": 0.68, "ionisation_energy_eV": 6.93, "electron_affinity_eV": 2.48, "ionisation_energy_hse06_eV": 7.56, "electron_affinity_hse06_eV": 2.06, "gap_at_face_eV": 3.69, "filled_surface_states_above_valence_top_eV": 0.77, "tensile_surface_stress_averaged_over_directions_N_per_m": 1.3, "outer_atoms_move_out_from_slab_middle_A": {"O": -0.55}}, "ground_state": {"method": "r²SCAN", "program": "dft", "energy_above_hull_meV_per_atom": 11, "magnetic_order": "none"}, "notes_on_the_results": {"notes": ["Relaxing moves O atoms by up to 1.1 Å, so the values are of a face that has rearranged, and may no longer end as it was cut.", "Another cut of this face gives 0.77 J/m².", "The remaining notes are on the crystal's structure and ground state.", "Another structure of this formula, one from the Materials Project in space group P2_1/c, lies 7 meV per atom below the crystal."]}, "run_times": {"this_property": ["The learned potential PET-OMat, first guess at the structure, which DFT may not use (12 atoms): 9 s on 4 vCPUs (AMD EPYC).", "The learned potential PET-OMat, screening and relaxations of candidate slabs, 3 runs (at most 128 atoms): from 67 s (1 face) to 8.4 min (12 faces) on 16 vCPUs (AMD EPYC), summing to 12 min.", "r²SCAN relaxation in a fixed cell, 9 runs (cell with vacuum): from 10 s (24 atoms, 12 k-points, 5 steps) to 37 s (60 atoms, 9 k-points, 8 steps) on 16 vCPUs (AMD EPYC), summing to 3.2 min.", "r²SCAN single point, 7 runs (cell with vacuum): from 9 s (36 atoms, 15 k-points) to 24 s (60 atoms, 12 k-points) on 16 vCPUs (AMD EPYC), summing to 1.8 min.", "r²SCAN single point, 9 runs: from 7 s (12 atoms, 60 k-points) to 29 s (36 atoms, 4 k-points, cell with vacuum) on 4 vCPUs (AMD EPYC), summing to 2.5 min.", "r²SCAN single point with band energies, 4 runs (cell with vacuum): from 26 s to 83 s (both of those: 36 atoms, 15 k-points, bands at 26 k-points) on 16 vCPUs, summing to 3.0 min.", "r²SCAN single point with band energies, 2 runs (12 atoms, bands at 1 k-point): 10 s (24 k-points) and 11 s (45 k-points) on 4 vCPUs (AMD EPYC).", "HSE06 single point with band energies (12 atoms, 24 k-points, bands at 3 k-points): 12 s on 16 vCPUs (AMD EPYC).", "HSE06 single point, 4 runs (cell with vacuum): from 1.9 min (24 atoms, 6 k-points) to 7.7 min (36 atoms, 4 k-points) on 16 vCPUs (AMD EPYC), summing to 19 min.", "Together these used 11 vCPU-hours.", "These runs were for 5 cuts of its faces together."]}}